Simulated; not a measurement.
{"formula": "La3Ag2Au4", "space_group": "C2/m", "property": "plasma frequency and Fermi velocity", "method": {"name": "r²SCAN", "program": "The DFT code and BoltzTraP2 26.3.1", "known_error": "In our tests on 28 metals, its plasma frequencies missed the measured ones by 13% in the median and were mostly too high, most of all in the magnets Fe and FeSn, at 1.7 and 2.6 times the measured."}, "notes": ["BoltzTraP2 interpolated the bands from 2017 irreducible k-points. The sums over the Fermi surface are at 300 K, without spin–orbit coupling. The plasma frequency is Drude's, unscreened. All electrons are taken to have one mean free path λ, which isn't calculated. Correlations that make electrons heavier are left out."], "structure": {"cell": {"a": 11.184, "b": 4.724, "c": 9.091, "beta": 114.14}, "sites": [["La", "2a", 0, 0, 0], ["La", "4i", 0.3401, 0, 0.3244], ["Ag", "4i", 0.3763, 0, 0.7103], ["Au", "4i", 0.0643, 0, 0.3958], ["Au", "4i", 0.2808, 0, 0.9424]], "relaxed_in": "r²SCAN", "starting_structure": "a calculated one from the Alexandria database"}, "values": {"plasma_frequency_eV": 4.2, "rms_fermi_velocity_1e5_m_per_s": 4.7, "resistivity_times_mean_free_path_1e-16_ohm_m2": 14.2, "lowest_plasma_frequency_eV": 3.57, "highest_plasma_frequency_eV": 4.58, "resistivity_times_mean_free_path_along_best_axis_1e-16_ohm_m2": 12.1, "resistivity_times_mean_free_path_along_worst_axis_1e-16_ohm_m2": 20.5}, "ground_state": {"method": "r²SCAN", "program": "dft", "energy_above_hull_meV_per_atom": 8, "magnetic_order": "none"}, "notes_on_the_results": {"notes": ["The plasma frequency is 4.58 eV along b, 4.37 at 11° from [10−1] and 3.57 at 2° from [101], with a root mean square of 4.20. On their own k-mesh, these sums have 0.74 states per eV and atom at the Fermi level.", "The resistivity times λ is 12.1 × 10⁻¹⁶ Ω m² along b, 12.5 at 12° from [10−1] and 20.5 along [101], with a harmonic mean of 14.2."]}, "run_times": {"this_property": ["r²SCAN single point with band energies, 8 runs (9 atoms, 240 k-points): from 13 s (bands at 104 k-points) to 32 s (bands at 1,008 k-points) on 16 vCPUs (AMD EPYC), summing to 3.4 min.", "BoltzTraP2, band interpolation and Boltzmann transport, 4 runs (9 atoms, 6 bands): from 4 s (104 irreducible k-points) to 21 s (2,017 irreducible k-points) on 4 vCPUs (AMD EPYC), summing to 35 s.", "Together these used 57 vCPU-minutes."]}}